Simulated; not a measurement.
{"material": "amorphous SiO₂/largely crystalline HfO₂ with an oxide layer of 50% Mg and 50% Sm", "family": "dipole layers between amorphous silica and largely crystalline hafnia", "design": {"dopant": "Mg", "codopant": "Sm", "share": 50}, "added_cations_1e14_per_cm2": {"Mg": 3.63, "Sm": 3.63}, "method": "Learned potentials made this structure. NEP89 quenched the two films, and PET-MAD relaxed them, and then, with every mass set to 25 u, melted the middle of the stack at 5000 K, held it at 3200 K for 4.5 ps, cooled it to 1400 K in 9 ps and then to 100 K, and relaxed it. r²SCAN in our DFT code at 500 eV (PAW, Γ point, dipole correction) then relaxed it for up to 12 steps, towards 0.12 eV/Å. Atoms tagged 0 stayed where the potentials put them, and those tagged 2 moved as one body. The undoped stacks' and crystalline oxides' values were calculated beforehand in our DFT code, with the same PAW files. A threshold shift is the vacuum step of a blank, which is the same stack with a layer of HfO₂, less this stack's. The learned potential is poor for open 4f shells, so it melted Y in place of Sm, and only the DFT relaxation tells the two apart. There Sm is trivalent, with its 4f electrons held in the core, so their levels are left out of the gap.", "check_against_measurements": "This method missed its check: for six elements, differences between mean shifts were 0.32 V off, where 0.25 was allowed and predicting no change gives 0.44. That supports a large change's direction, and not its size. The other quantities are unchecked. No measured shift was compared for Sm.", "limits": "There is no silicon channel, gate metal or fixed charge, and the layer was put at the interface by hand. The potentials have no explicit long-range electrostatics. PET-MAD's energies favour large dipoles more than r²SCAN's do, so it probably exaggerates differences between layers. The slab's free faces can set its gap. The melt's height is fixed by an assumed volume for each oxide, which the added thickness mostly repeats.", "note": "This is one small glass. Its step scatters from glass to glass by 0.6 to 1.2 V, depending on the layer, so only the mean of many is a prediction. A state's shares are as our DFT code divides it among the atoms, and another division would give other shares.", "caution": "Some of these results are doubtful; see the notes after them.", "zero_of_the_shifts": "The blank only adds HfO₂ to HfO₂, which should shift nothing, yet its vacuum step lies 0.26 ± 0.05 V from that of the stack with no layer, for an unknown cause. So the zero of these shifts is unsure by about that much, and those from the blank were mostly more negative than the measured ones.", "threshold_shift_of_all_cells_V": {"mean": -0.436, "standard_error": 0.072, "cells": 128, "mean_from_the_stack_with_no_layer": -0.172}, "r2SCAN": {"vacuum_step_hafnia_less_silica_eV": -0.591, "slab_gap_eV": 3.586, "highest_filled_state_shares": {"Si": 0.0, "O": 0.94, "Hf": 0.06, "Sm": 0.0, "Mg": 0.0}, "lowest_empty_state_shares": {"Si": 0.0, "O": 0.4, "Hf": 0.6, "Sm": 0.0, "Mg": 0.0}, "threshold_shift_V": -0.569, "largest_force_left_eV_per_angstrom": 0.068, "dopants": {"Mg": {"effective_coordination_number": 5.0, "oxygen_bond_angstrom": 2.047, "share_of_its_oxygens_on_Si": 0.24, "share_of_its_oxygens_on_Hf": 0.76}, "Sm": {"effective_coordination_number": 5.53, "oxygen_bond_angstrom": 2.339, "share_of_its_oxygens_on_Si": 0.37, "share_of_its_oxygens_on_Hf": 0.63}}, "Si_O_Si_bridges": 42, "oxygens_on_one_Si": 12, "O_O_bonds": 0}, "structure_from_the_learned_potentials": {"cell_angstrom": [10.5, 10.5, 29.0], "elements": "Si Si O O Si O Si O Si Si O O O O O O Si O O Si O O Si O O O O O Si O O O O Si O O Si Si O O Si O Si Si O O Si Si O O O O O O Si O O O O O O O Si O O Si O Si Si O O Si O O O O O O Hf O Hf O O O Hf O O O O O O O Hf O O Hf O O O Hf O Hf Hf Hf Hf O Hf O Hf Hf O Hf O O O O O Hf O O Hf Hf O O Hf Hf O O O O O O O O O Hf Hf O O O Hf O Hf Hf O Sm Sm Mg Sm Mg O O O O Mg O O O Sm O O Mg", "tags": "010100001110000111011110010011111110011000011100010101100011100111101110222111122111211111221222111121221221211221212112212121111211122211211112111111111111111111", "positions_angstrom": [[4.026, 0.804, 6.164], [8.063, 3.03, 12.233], [7.85, 9.579, 5.318], [7.275, 7.286, 9.968], [6.425, 9.243, 6.075], [7.815, 1.216, 8.532], [9.622, 6.257, 5.993], [5.628, 2.714, 8.811], [4.273, 7.865, 10.765], [2.696, 2.788, 10.725], [0.748, 5.735, 11.721], [0.784, 2.546, 5.473], [5.471, 4.987, 5.524], [0.204, 5.222, 5.292], [9.85, 6.064, 7.612], [4.784, 7.477, 9.238], [6.811, 1.927, 9.635], [1.288, 10.13, 9.544], [6.724, 6.075, 7.585], [6.158, 6.547, 9.046], [10.026, 4.569, 9.627], [3.584, 4.007, 10.176], [0.072, 4.354, 11.11], [9.876, 7.841, 5.646], [8.093, 5.905, 5.483], [4.384, 9.458, 11.108], [2.8, 4.302, 5.412], [1.184, 4.244, 7.485], [6.914, 7.586, 11.551], [6.085, 0.812, 10.551], [1.458, 6.287, 9.261], [2.657, 1.74, 9.522], [8.412, 1.628, 12.937], [4.774, 4.056, 9.086], [5.79, 5.127, 9.709], [3.598, 0.368, 7.697], [8.024, 10.09, 8.441], [1.298, 6.968, 10.736], [7.796, 6.772, 12.561], [4.524, 2.376, 6.008], [1.084, 0.961, 5.776], [5.212, 10.276, 5.691], [9.383, 9.387, 5.888], [5.756, 8.39, 15.754], [9.489, 3.938, 12.224], [3.668, 2.335, 14.776], [1.238, 4.073, 5.874], [2.177, 0.593, 8.486], [4.113, 4.438, 7.665], [3.3, 2.417, 12.188], [6.049, 7.687, 5.677], [5.334, 7.136, 11.764], [2.629, 0.649, 5.295], [8.922, 9.832, 9.86], [5.694, 10.256, 11.715], [6.734, 9.429, 7.678], [9.28, 9.691, 7.493], [1.032, 0.646, 7.364], [7.623, 2.889, 10.666], [1.177, 3.214, 11.012], [0.226, 8.146, 10.805], [10.432, 10.447, 5.194], [4.257, 4.004, 6.107], [5.43, 0.375, 13.182], [7.107, 3.948, 13.143], [10.469, 9.75, 10.503], [0.052, 0.043, 11.939], [0.467, 5.274, 8.506], [2.801, 3.044, 13.637], [6.93, 9.188, 11.841], [2.781, 7.407, 11.15], [6.55, 6.152, 5.99], [5.518, 9.742, 22.994], [7.983, 8.323, 21.651], [2.968, 9.866, 23.107], [7.688, 9.794, 19.525], [2.751, 4.652, 13.9], [0.247, 0.892, 21.061], [0.026, 0.941, 13.783], [10.491, 9.894, 23.15], [9.819, 1.32, 22.797], [4.869, 10.315, 19.047], [0.186, 8.161, 21.014], [4.328, 8.388, 14.987], [9.586, 4.657, 22.664], [2.58, 6.486, 19.485], [2.847, 8.015, 17.319], [7.45, 4.287, 18.462], [9.769, 2.599, 18.244], [8.474, 6.442, 20.044], [3.079, 6.524, 23.035], [8.007, 4.471, 21.48], [3.366, 1.276, 18.748], [0.583, 2.982, 22.944], [8.452, 6.349, 23.125], [6.739, 9.928, 21.424], [9.112, 2.653, 20.668], [0.054, 7.806, 17.766], [5.319, 5.013, 20.935], [1.062, 3.395, 17.51], [5.547, 1.267, 21.188], [3.991, 8.32, 18.951], [4.222, 8.206, 22.545], [1.912, 2.978, 21.418], [6.139, 0.176, 17.451], [2.735, 8.233, 21.131], [1.624, 9.929, 21.501], [7.617, 1.412, 18.091], [4.274, 1.02, 22.798], [9.037, 1.034, 19.48], [2.126, 3.009, 19.429], [9.644, 7.998, 22.702], [0.392, 6.409, 23.006], [5.372, 8.215, 20.799], [2.813, 4.771, 21.19], [10.479, 5.11, 18.192], [5.8, 1.71, 23.806], [3.836, 4.768, 19.199], [1.435, 10.414, 14.799], [8.67, 2.929, 23.506], [6.948, 6.298, 21.607], [9.096, 4.401, 19.557], [8.058, 0.839, 22.076], [7.784, 4.512, 15.945], [4.342, 4.907, 22.699], [6.6, 5.666, 17.313], [6.467, 6.975, 15.386], [6.57, 1.908, 15.917], [5.018, 6.263, 18.53], [3.499, 2.984, 22.868], [2.367, 9.891, 19.247], [4.307, 0.753, 16.795], [2.654, 4.756, 17.442], [5.571, 6.736, 22.981], [2.752, 1.115, 21.276], [1.706, 6.433, 21.436], [8.439, 2.639, 16.528], [4.526, 2.956, 18.428], [6.031, 4.262, 23.485], [10.069, 10.085, 18.65], [7.501, 5.639, 14.176], [8.063, 7.149, 17.538], [9.005, 8.142, 19.022], [6.86, 2.776, 22.566], [1.192, 2.59, 13.687], [3.699, 0.109, 14.712], [0.488, 4.868, 14.233], [4.866, 2.898, 16.311], [1.209, 9.693, 17.295], [1.515, 6.483, 17.849], [0.264, 4.807, 21.007], [5.561, 8.567, 17.393], [9.305, 6.131, 14.635], [10.401, 3.509, 15.884], [9.736, 6.406, 16.551], [6.597, 9.773, 15.547], [1.841, 1.458, 17.415], [5.1, 4.864, 16.151], [3.408, 6.16, 15.606], [1.237, 6.202, 15.756], [9.159, 1.118, 15.312], [7.159, 0.82, 14.332]]}, "structure_after_r2SCAN": {"cell_angstrom": [10.5, 10.5, 29.0], "elements": "Si Si O O Si O Si O Si Si O O O O O O Si O O Si O O Si O O O O O Si O O O O Si O O Si Si O O Si O Si Si O O Si Si O O O O O O Si O O O O O O O Si O O Si O Si Si O O Si O O O O O O Hf O Hf O O O Hf O O O O O O O Hf O O Hf O O O Hf O Hf Hf Hf Hf O Hf O Hf Hf O Hf O O O O O Hf O O Hf Hf O O Hf Hf O O O O O O O O O Hf Hf O O O Hf O Hf Hf O Sm Sm Mg Sm Mg O O O O Mg O O O Sm O O Mg", "tags": "010100001110000111011110010011111110011000011100010101100011100111101110222111122111211111221222111121221221211221212112212121111211122211211112111111111111111111", "positions_angstrom": [[4.026, 0.804, 6.164], [8.076, 2.868, 12.197], [7.85, 9.579, 5.318], [7.31, 7.223, 9.94], [6.425, 9.243, 6.075], [7.815, 1.216, 8.532], [9.622, 6.257, 5.993], [5.628, 2.714, 8.811], [4.282, 7.79, 10.754], [2.718, 2.77, 10.692], [0.705, 5.707, 11.686], [0.784, 2.546, 5.473], [5.471, 4.987, 5.524], [0.204, 5.222, 5.292], [9.85, 6.064, 7.612], [4.782, 7.426, 9.22], [6.788, 1.885, 9.612], [1.332, 10.103, 9.537], [6.724, 6.075, 7.585], [6.166, 6.513, 9.042], [10.057, 4.486, 9.592], [3.596, 4.012, 10.185], [0.066, 4.31, 11.086], [9.876, 7.841, 5.646], [8.093, 5.905, 5.483], [4.392, 9.379, 11.094], [2.8, 4.302, 5.412], [1.184, 4.244, 7.485], [6.953, 7.498, 11.524], [6.069, 0.719, 10.47], [1.488, 6.252, 9.249], [2.549, 1.847, 9.407], [8.463, 1.499, 12.923], [4.774, 4.051, 9.087], [5.813, 5.096, 9.707], [3.598, 0.368, 7.697], [8.024, 10.09, 8.441], [1.306, 6.92, 10.725], [7.83, 6.678, 12.53], [4.524, 2.376, 6.008], [1.084, 0.961, 5.776], [5.212, 10.276, 5.691], [9.383, 9.387, 5.888], [5.84, 7.957, 15.616], [9.474, 3.832, 12.169], [3.821, 1.977, 14.66], [1.238, 4.073, 5.874], [2.177, 0.593, 8.486], [4.113, 4.438, 7.665], [3.43, 2.159, 12.012], [6.049, 7.687, 5.677], [5.366, 7.065, 11.725], [2.629, 0.649, 5.295], [8.931, 9.814, 9.84], [5.736, 10.16, 11.642], [6.734, 9.429, 7.678], [9.28, 9.691, 7.493], [1.032, 0.646, 7.364], [7.645, 2.786, 10.634], [1.249, 3.244, 11.144], [0.229, 8.088, 10.714], [10.432, 10.447, 5.194], [4.257, 4.004, 6.107], [5.523, 0.211, 13.129], [7.06, 3.782, 13.028], [10.483, 9.692, 10.452], [0.073, -0.087, 11.903], [0.467, 5.274, 8.506], [2.977, 2.682, 13.514], [6.98, 9.104, 11.758], [2.79, 7.342, 11.17], [6.55, 6.152, 5.99], [5.638, 9.108, 22.797], [8.104, 7.689, 21.454], [3.089, 9.232, 22.91], [7.76, 9.209, 19.327], [2.919, 4.288, 13.713], [0.365, 0.226, 20.861], [0.078, 0.641, 13.789], [10.612, 9.26, 22.953], [9.94, 0.686, 22.6], [4.964, 9.74, 18.909], [0.282, 7.512, 20.806], [4.432, 8.001, 14.823], [9.707, 4.023, 22.468], [2.687, 5.849, 19.306], [2.981, 7.393, 17.165], [7.656, 3.618, 18.172], [9.908, 1.994, 18.106], [8.535, 5.787, 19.819], [3.2, 5.89, 22.838], [8.128, 3.837, 21.284], [3.438, 0.667, 18.581], [0.704, 2.348, 22.747], [8.573, 5.715, 22.928], [6.86, 9.294, 21.227], [9.324, 2.038, 20.555], [0.154, 7.151, 17.719], [5.448, 4.369, 20.742], [1.183, 2.771, 17.309], [5.668, 0.633, 20.992], [4.1, 7.756, 18.801], [4.343, 7.572, 22.349], [2.033, 2.344, 21.221], [6.264, -0.343, 17.358], [2.856, 7.599, 20.934], [1.745, 9.295, 21.304], [7.725, 0.882, 17.992], [4.395, 0.386, 22.601], [9.166, 0.436, 19.321], [2.179, 2.361, 19.237], [9.765, 7.364, 22.505], [0.513, 5.775, 22.809], [5.484, 7.594, 20.603], [2.934, 4.137, 20.994], [10.599, 4.478, 18.021], [5.921, 1.076, 23.609], [3.968, 4.183, 19.022], [1.408, 9.934, 14.652], [8.791, 2.295, 23.309], [7.069, 5.664, 21.411], [9.257, 3.765, 19.394], [8.179, 0.205, 21.879], [7.999, 4.147, 15.754], [4.463, 4.273, 22.503], [6.754, 5.125, 17.193], [6.441, 6.479, 15.278], [6.673, 1.48, 15.847], [5.152, 5.699, 18.392], [3.619, 2.35, 22.672], [2.468, 9.278, 19.063], [4.431, 0.235, 16.666], [2.78, 4.113, 17.258], [5.692, 6.102, 22.785], [2.873, 0.481, 21.08], [1.826, 5.799, 21.24], [8.482, 2.22, 16.459], [4.632, 2.347, 18.341], [6.151, 3.628, 23.289], [10.139, 9.469, 18.472], [7.652, 5.388, 14.054], [8.146, 6.659, 17.376], [9.098, 7.562, 18.9], [6.98, 2.142, 22.37], [1.408, 2.153, 13.612], [3.713, -0.302, 14.555], [0.609, 4.454, 14.087], [4.955, 2.379, 16.246], [1.268, 9.046, 17.028], [1.619, 5.845, 17.701], [0.376, 4.209, 20.807], [5.643, 8.057, 17.244], [9.452, 5.873, 14.508], [10.481, 2.922, 15.698], [9.805, 5.838, 16.455], [6.733, 9.302, 15.428], [1.961, 0.861, 17.185], [5.274, 4.296, 16.11], [3.62, 5.699, 15.485], [1.349, 5.698, 15.691], [9.164, 0.608, 15.232], [7.268, 0.442, 14.253]]}, "notes_on_the_results": {"known_limit": "Where our DFT code holds a lanthanide's 4f shell in the core, it uses pslibrary's PAW files with an added f projector. That projector was set by agreement with VASP, so a repeat in VASP isn't wholly independent. "}, "run_times": ["melt and quench of 2 cells with the learned potential PET-MAD, 64 runs (162 atoms): 2,073 to 5,385 s each on 4 vCPUs (AMD EPYC, Intel Xeon).", "r²SCAN relaxation in our DFT code, 128 runs (162 atoms): 126 to 837 s each on 16 vCPUs (AMD EPYC, Intel Xeon).", "HSE06 single point in our DFT code, 4 runs (162 atoms): 454 to 574 s each on 16 vCPUs (AMD EPYC)."]}